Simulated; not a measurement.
{"material": "amorphous Y₀.₈Sc₀.₂O₀.₉₁N₀.₃₉ on 4H-SiC", "family": "amorphous insulators on GaN and silicon carbide", "design": {"channel": "4H-SiC", "host": "Y", "guest": "Sc", "share": 0.2, "nitrogen": 0.3}, "what": "one periodic stack of amorphous Y₀.₈Sc₀.₂O₀.₉₁N₀.₃₉ and 4H-SiC(0001), with two interfaces", "formula": "Sc8Y33C120H24N19O45Si120", "method": "Quenched from the melt with the learned potential PET-MAD, and partly relaxed in r²SCAN with the channel's inner planes held. The barriers use this stack's line-up, HSE06 edges for the channel, and dielectric-dependent PBE0 edges for the vibrating glass. The channel is two mirrored halves, whose backs are capped with hydrogen and face each other across a gap.", "check_against_measurements": {"summary": "Barriers for holes were compared with 18 photoemission values from three groups, mostly of simple oxides on GaN. A change of insulator within one group's values was 0.63 eV off, against 1.03 eV for predicting no change, but among the metal oxides alone it was hardly better than predicting no change. Barriers for electrons failed the same check (1.6 eV off, no better than no change), and oxynitrides, the interface's own dipole and the other properties are unchecked.", "properties": {"barrier for holes": {"bar": "missed, with an error in a change of 0.63 eV, where 0.5 was allowed and predicting no change gives 1.03", "least_change_taken_as_resolved": "0.65 eV"}}, "failed": {"barrier for electrons": "an error in a change of 1.63 eV, against a bar of 0.50 and 1.60 for predicting no change"}}, "known_limit": "Against 12 measured cases on GaN and SiC, ten of this method's conduction edges were within about 0.8 eV, as often high as low. MgO's was about 3 eV too low, and that of an oxide of Al and Ti 1.5 eV too high. So a change in the barrier for electrons between insulators was no better than predicting none.", "caveats": ["By our own rule, a cell is partly crystallised if its cations' strongest Bragg peak is over half a perfect crystal's. Glassy ones have 0.15 to 0.4 of it, and some lie between.", "The hybrid's gaps of these glasses can miss those of real films by about 2 eV either way. Silica's is 9.9 eV against a measured 8.9 (Afanas'ev and Stesmans, 2000), and MgO's barriers on GaN are 2.3 eV for holes and 0.1 for electrons, against a measured 1.2 and 2.8 (Supardan and colleagues, 2019)."], "quench_ps": 13.8, "partly_crystallised": false, "strongest_bragg_peak_of_the_cations": 0.288, "barriers_ev": {"electrons": 0.37, "holes": 0.071}, "r2scan_gap_at_one_k_point_ev": 1.174, "largest_force_left_ev_angstrom": 0.322, "structure_from_learned_potential": {"lattice_angstrom": [[9.228, 5.328, 0.0], [-9.228, 5.328, 0.0], [0.0, 0.0, 45.483]], "sites_fractional": [["Si", 0.0027, 0.4966, 0.6053], ["Si", 0.166, 0.8309, 0.6021], ["Si", 0.9974, 0.0013, 0.6043], ["Si", 0.1784, 0.3356, 0.6055], ["Si", 0.3327, 0.6768, 0.604], ["Si", 0.332, 0.1559, 0.6048], ["Si", 0.4968, 0.5045, 0.6022], ["Si", 0.6702, 0.8373, 0.6059], ["Si", 0.5056, 0.0055, 0.5946], ["Si", 0.6626, 0.3496, 0.6058], ["Si", 0.8387, 0.6676, 0.5922], ["Si", 0.8439, 0.175, 0.6055], ["C", 0.1647, 0.6661, 0.5889], ["C", 0.3333, 0.9956, 0.5875], ["C", 0.168, 0.1634, 0.5902], ["C", 0.3351, 0.5093, 0.5892], ["C", 0.5045, 0.8358, 0.5891], ["C", 0.4933, 0.3334, 0.5896], ["C", 0.6698, 0.6691, 0.5891], ["C", 0.8325, 0.0021, 0.5898], ["C", 0.6713, 0.1779, 0.5914], ["C", 0.8361, 0.4985, 0.5883], ["C", 0.0038, 0.8383, 0.5882], ["C", 0.0081, 0.3357, 0.5894], ["Si", 0.1662, 0.6654, 0.5475], ["Si", 0.3327, 0.9994, 0.5462], ["Si", 0.1666, 0.1668, 0.5483], ["Si", 0.3323, 0.501, 0.5478], ["Si", 0.5008, 0.833, 0.5469], ["Si", 0.498, 0.3329, 0.5479], ["Si", 0.6664, 0.6672, 0.5466], ["Si", 0.8336, 0.0012, 0.5482], ["Si", 0.6683, 0.1696, 0.5476], ["Si", 0.8338, 0.4983, 0.5466], ["Si", 0.0015, 0.8352, 0.5462], ["Si", 0.0023, 0.3336, 0.5482], ["C", 0.1667, 0.5, 0.5334], ["C", 0.3333, 0.8333, 0.5334], ["C", 0.1667, 1.0, 0.5334], ["C", 0.3333, 0.3333, 0.5334], ["C", 0.5, 0.6667, 0.5334], ["C", 0.5, 0.1667, 0.5334], ["C", 0.6667, 0.5, 0.5334], ["C", 0.8333, 0.8333, 0.5334], ["C", 0.6667, 1.0, 0.5334], ["C", 0.8333, 0.3333, 0.5334], ["C", 0.0, 0.6667, 0.5334], ["C", 0.0, 0.1667, 0.5334], ["Si", 0.1667, 0.5, 0.4918], ["Si", 0.3333, 0.8333, 0.4918], ["Si", 0.1667, 1.0, 0.4918], ["Si", 0.3333, 0.3333, 0.4918], ["Si", 0.5, 0.6667, 0.4918], ["Si", 0.5, 0.1667, 0.4918], ["Si", 0.6667, 0.5, 0.4918], ["Si", 0.8333, 0.8333, 0.4918], ["Si", 0.6667, 1.0, 0.4918], ["Si", 0.8333, 0.3333, 0.4918], ["Si", 0.0, 0.6667, 0.4918], ["Si", 0.0, 0.1667, 0.4918], ["C", 0.1667, 0.6667, 0.4779], ["C", 0.3333, 0.0, 0.4779], ["C", 0.1667, 0.1667, 0.4779], ["C", 0.3333, 0.5, 0.4779], ["C", 0.5, 0.8333, 0.4779], ["C", 0.5, 0.3333, 0.4779], ["C", 0.6667, 0.6667, 0.4779], ["C", 0.8333, 0.0, 0.4779], ["C", 0.6667, 0.1667, 0.4779], ["C", 0.8333, 0.5, 0.4779], ["C", 0.0, 0.8333, 0.4779], ["C", 0.0, 0.3333, 0.4779], ["Si", 0.1667, 0.6667, 0.4364], ["Si", 0.3333, 0.0, 0.4364], ["Si", 0.1667, 0.1667, 0.4364], ["Si", 0.3333, 0.5, 0.4364], ["Si", 0.5, 0.8333, 0.4364], ["Si", 0.5, 0.3333, 0.4364], ["Si", 0.6667, 0.6667, 0.4364], ["Si", 0.8333, 0.0, 0.4364], ["Si", 0.6667, 0.1667, 0.4364], ["Si", 0.8333, 0.5, 0.4364], ["Si", 0.0, 0.8333, 0.4364], ["Si", 0.0, 0.3333, 0.4364], ["C", 1.0, 0.5, 0.4227], ["C", 0.1667, 0.8333, 0.4227], ["C", 0.0, 0.0, 0.4227], ["C", 0.1667, 0.3333, 0.4227], ["C", 0.3333, 0.6667, 0.4227], ["C", 0.3333, 0.1667, 0.4227], ["C", 0.5, 0.5, 0.4227], ["C", 0.6667, 0.8333, 0.4227], ["C", 0.5, 1.0, 0.4227], ["C", 0.6667, 0.3333, 0.4227], ["C", 0.8333, 0.6667, 0.4227], ["C", 0.8333, 0.1667, 0.4227], ["Si", 1.0, 0.5, 0.3811], ["Si", 0.1667, 0.8333, 0.3811], ["Si", 0.0, 0.0, 0.3811], ["Si", 0.1667, 0.3333, 0.3811], ["Si", 0.3333, 0.6667, 0.3811], ["Si", 0.3333, 0.1667, 0.3811], ["Si", 0.5, 0.5, 0.3811], ["Si", 0.6667, 0.8333, 0.3811], ["Si", 0.5, 1.0, 0.3811], ["Si", 0.6667, 0.3333, 0.3811], ["Si", 0.8333, 0.6667, 0.3811], ["Si", 0.8333, 0.1667, 0.3811], ["C", 0.1667, 0.6667, 0.3672], ["C", 0.3333, 0.0, 0.3672], ["C", 0.1667, 0.1667, 0.3672], ["C", 0.3333, 0.5, 0.3672], ["C", 0.5, 0.8333, 0.3672], ["C", 0.5, 0.3333, 0.3672], ["C", 0.6667, 0.6667, 0.3672], ["C", 0.8333, 0.0, 0.3672], ["C", 0.6667, 0.1667, 0.3672], ["C", 0.8333, 0.5, 0.3672], ["C", 0.0, 0.8333, 0.3672], ["C", 0.0, 0.3333, 0.3672], ["H", 0.1667, 0.6667, 0.3437], ["H", 0.3333, 0.0, 0.3437], ["H", 0.1667, 0.1667, 0.3437], ["H", 0.3333, 0.5, 0.3437], ["H", 0.5, 0.8333, 0.3437], ["H", 0.5, 0.3333, 0.3437], ["H", 0.6667, 0.6667, 0.3437], ["H", 0.8333, 0.0, 0.3437], ["H", 0.6667, 0.1667, 0.3437], ["H", 0.8333, 0.5, 0.3437], ["H", 0.0, 0.8333, 0.3437], ["H", 0.0, 0.3333, 0.3437], ["Si", 0.0008, 0.5069, 0.9981], ["Si", 0.1725, 0.8407, 0.9996], ["Si", 0.9982, 0.0022, 0.0002], ["Si", 0.1675, 0.3405, 0.0007], ["Si", 0.3314, 0.6689, 0.0006], ["Si", 0.3333, 0.1693, 0.0015], ["Si", 0.5003, 0.5001, 0.0033], ["Si", 0.66, 0.8266, 0.9969], ["Si", 0.4998, 0.0057, 0.9988], ["Si", 0.6644, 0.3413, 0.9971], ["Si", 0.8418, 0.6753, 0.0003], ["Si", 0.831, 0.1727, 0.9976], ["C", 0.1654, 0.6692, 0.0138], ["C", 0.3357, 0.0031, 0.0147], ["C", 0.1639, 0.1711, 0.014], ["C", 0.3343, 0.504, 0.0145], ["C", 0.4995, 0.8365, 0.0128], ["C", 0.5007, 0.3354, 0.0152], ["C", 0.67, 0.6687, 0.0137], ["C", 0.8283, 0.001, 0.0118], ["C", 0.6664, 0.1729, 0.0123], ["C", 0.8347, 0.5041, 0.0127], ["C", 0.0047, 0.8399, 0.0143], ["C", 0.9987, 0.3383, 0.0126], ["Si", 0.166, 0.667, 0.0552], ["Si", 0.334, 0.0001, 0.0555], ["Si", 0.1658, 0.1672, 0.0554], ["Si", 0.3336, 0.5004, 0.056], ["Si", 0.5004, 0.8346, 0.0547], ["Si", 0.5008, 0.3337, 0.0559], ["Si", 0.6673, 0.6671, 0.0554], ["Si", 0.8317, 0.0001, 0.0542], ["Si", 0.6665, 0.1679, 0.0544], ["Si", 0.8336, 0.5003, 0.0547], ["Si", 0.001, 0.8345, 0.0554], ["Si", 0.9991, 0.334, 0.0548], ["C", 0.1667, 0.5, 0.0691], ["C", 0.3333, 0.8333, 0.0691], ["C", 0.1667, 1.0, 0.0691], ["C", 0.3333, 0.3333, 0.0691], ["C", 0.5, 0.6667, 0.0691], ["C", 0.5, 0.1667, 0.0691], ["C", 0.6667, 0.5, 0.0691], ["C", 0.8333, 0.8333, 0.0691], ["C", 0.6667, 1.0, 0.0691], ["C", 0.8333, 0.3333, 0.0691], ["C", 0.0, 0.6667, 0.0691], ["C", 0.0, 0.1667, 0.0691], ["Si", 0.1667, 0.5, 0.1107], ["Si", 0.3333, 0.8333, 0.1107], ["Si", 0.1667, 1.0, 0.1107], ["Si", 0.3333, 0.3333, 0.1107], ["Si", 0.5, 0.6667, 0.1107], ["Si", 0.5, 0.1667, 0.1107], ["Si", 0.6667, 0.5, 0.1107], ["Si", 0.8333, 0.8333, 0.1107], ["Si", 0.6667, 1.0, 0.1107], ["Si", 0.8333, 0.3333, 0.1107], ["Si", 0.0, 0.6667, 0.1107], ["Si", 0.0, 0.1667, 0.1107], ["C", 0.1667, 0.6667, 0.1246], ["C", 0.3333, 0.0, 0.1246], ["C", 0.1667, 0.1667, 0.1246], ["C", 0.3333, 0.5, 0.1246], ["C", 0.5, 0.8333, 0.1246], ["C", 0.5, 0.3333, 0.1246], ["C", 0.6667, 0.6667, 0.1246], ["C", 0.8333, 0.0, 0.1246], ["C", 0.6667, 0.1667, 0.1246], ["C", 0.8333, 0.5, 0.1246], ["C", 0.0, 0.8333, 0.1246], ["C", 0.0, 0.3333, 0.1246], ["Si", 0.1667, 0.6667, 0.1661], ["Si", 0.3333, 0.0, 0.1661], ["Si", 0.1667, 0.1667, 0.1661], ["Si", 0.3333, 0.5, 0.1661], ["Si", 0.5, 0.8333, 0.1661], ["Si", 0.5, 0.3333, 0.1661], ["Si", 0.6667, 0.6667, 0.1661], ["Si", 0.8333, 0.0, 0.1661], ["Si", 0.6667, 0.1667, 0.1661], ["Si", 0.8333, 0.5, 0.1661], ["Si", 0.0, 0.8333, 0.1661], ["Si", 0.0, 0.3333, 0.1661], ["C", 1.0, 0.5, 0.1798], ["C", 0.1667, 0.8333, 0.1798], ["C", 0.0, 0.0, 0.1798], ["C", 0.1667, 0.3333, 0.1798], ["C", 0.3333, 0.6667, 0.1798], ["C", 0.3333, 0.1667, 0.1798], ["C", 0.5, 0.5, 0.1798], ["C", 0.6667, 0.8333, 0.1798], ["C", 0.5, 1.0, 0.1798], ["C", 0.6667, 0.3333, 0.1798], ["C", 0.8333, 0.6667, 0.1798], ["C", 0.8333, 0.1667, 0.1798], ["Si", 1.0, 0.5, 0.2214], ["Si", 0.1667, 0.8333, 0.2214], ["Si", 0.0, 0.0, 0.2214], ["Si", 0.1667, 0.3333, 0.2214], ["Si", 0.3333, 0.6667, 0.2214], ["Si", 0.3333, 0.1667, 0.2214], ["Si", 0.5, 0.5, 0.2214], ["Si", 0.6667, 0.8333, 0.2214], ["Si", 0.5, 1.0, 0.2214], ["Si", 0.6667, 0.3333, 0.2214], ["Si", 0.8333, 0.6667, 0.2214], ["Si", 0.8333, 0.1667, 0.2214], ["C", 0.1667, 0.6667, 0.2353], ["C", 0.3333, 0.0, 0.2353], ["C", 0.1667, 0.1667, 0.2353], ["C", 0.3333, 0.5, 0.2353], ["C", 0.5, 0.8333, 0.2353], ["C", 0.5, 0.3333, 0.2353], ["C", 0.6667, 0.6667, 0.2353], ["C", 0.8333, 0.0, 0.2353], ["C", 0.6667, 0.1667, 0.2353], ["C", 0.8333, 0.5, 0.2353], ["C", 0.0, 0.8333, 0.2353], ["C", 0.0, 0.3333, 0.2353], ["H", 0.1667, 0.6667, 0.2588], ["H", 0.3333, 0.0, 0.2588], ["H", 0.1667, 0.1667, 0.2588], ["H", 0.3333, 0.5, 0.2588], ["H", 0.5, 0.8333, 0.2588], ["H", 0.5, 0.3333, 0.2588], ["H", 0.6667, 0.6667, 0.2588], ["H", 0.8333, 0.0, 0.2588], ["H", 0.6667, 0.1667, 0.2588], ["H", 0.8333, 0.5, 0.2588], ["H", 0.0, 0.8333, 0.2588], ["H", 0.0, 0.3333, 0.2588], ["O", 0.9807, 0.9777, 0.6398], ["O", 0.9977, 0.0829, 0.9041], ["N", 0.2939, 0.6486, 0.9017], ["Y", 0.7475, 0.6474, 0.655], ["O", 0.8375, 0.405, 0.7803], ["O", 0.0958, 0.3189, 0.8153], ["Sc", 0.3969, 0.9623, 0.6604], ["O", 0.3448, 0.1061, 0.851], ["O", 0.9463, 0.7069, 0.6796], ["Y", 0.1766, 0.1858, 0.9415], ["Y", 0.6049, 0.5465, 0.8094], ["Y", 0.2763, 0.6941, 0.7309], ["O", 0.6258, 0.5979, 0.6958], ["O", 0.0053, 0.5157, 0.9609], ["Y", 0.2234, 0.1671, 0.8127], ["O", 0.842, 0.2451, 0.8525], ["O", 0.8175, 0.432, 0.7115], ["O", 0.5065, 0.5306, 0.6378], ["O", 0.132, 0.5426, 0.7686], ["Y", 0.4069, 0.3213, 0.6631], ["O", 0.6019, 0.0836, 0.6791], ["O", 0.355, 0.5062, 0.7466], ["N", 0.6575, 0.3538, 0.9597], ["O", 0.3305, 0.2083, 0.9072], ["N", 0.1507, 0.1282, 0.7651], ["Y", 0.1122, 0.4387, 0.8614], ["Y", 0.2812, 0.5028, 0.7931], ["O", 0.8223, 0.5409, 0.912], ["Y", 0.8396, 0.0455, 0.8647], ["O", 0.779, 0.9847, 0.8171], ["N", 0.2723, 0.8782, 0.6953], ["N", 0.5155, 0.7995, 0.7127], ["O", 0.6528, 0.5142, 0.7602], ["O", 0.2661, 0.198, 0.6992], ["Y", 0.9428, 0.3701, 0.7366], ["N", 0.8354, 0.6838, 0.8214], ["Y", 0.5873, 0.6836, 0.7437], ["Y", 0.8138, 0.9952, 0.9364], ["Sc", 0.1111, 0.6713, 0.6689], ["Y", 0.226, 0.9519, 0.758], ["N", 0.6439, 0.7979, 0.9598], ["N", 0.3612, 0.4857, 0.8451], ["N", 0.9995, 0.4931, 0.6425], ["O", 0.4981, 0.0088, 0.9622], ["O", 0.6145, 0.1548, 0.8074], ["N", 0.656, 0.9168, 0.8969], ["Y", 0.028, 0.7192, 0.9313], ["Y", 0.9356, 0.0489, 0.7405], ["O", 0.6313, 0.2223, 0.9042], ["O", 0.6392, 0.4086, 0.8497], ["Y", 0.4792, 0.7097, 0.8712], ["O", 0.8307, 0.1824, 0.9612], ["O", 0.4695, 0.1683, 0.7452], ["O", 0.4394, 0.3226, 0.7934], ["Y", 0.8474, 0.6476, 0.7243], ["Y", 0.4687, 0.8221, 0.9345], ["Sc", 0.0675, 0.3549, 0.6654], ["Y", 0.121, 0.9774, 0.6761], ["O", 0.0541, 0.7275, 0.7459], ["O", 0.8254, 0.8314, 0.7614], ["O", 0.1585, 0.5384, 0.6953], ["Y", 0.1447, 0.0313, 0.8801], ["N", 0.6619, 0.8176, 0.643], ["Y", 0.5613, 0.0276, 0.7269], ["Y", 0.7706, 0.314, 0.6687], ["Y", 0.3491, 0.2958, 0.7419], ["O", 0.8571, 0.6917, 0.9644], ["O", 0.4479, 0.867, 0.8402], ["N", 0.6623, 0.397, 0.6416], ["N", 0.3423, 0.1197, 0.6412], ["O", 0.1752, 0.3596, 0.9644], ["Y", 0.9983, 0.6332, 0.792], ["O", 0.3969, 0.8828, 0.7628], ["N", 0.7778, 0.1302, 0.755], ["O", 0.1801, 0.8421, 0.9642], ["Sc", 0.4831, 0.1755, 0.9384], ["N", 0.3369, 0.1723, 0.9654], ["Y", 0.6535, 0.5712, 0.9407], ["Sc", 0.9183, 0.8843, 0.8057], ["O", 0.0279, 0.035, 0.8417], ["O", 0.9962, 0.0034, 0.9641], ["Sc", 0.1696, 0.508, 0.9348], ["Y", 0.7991, 0.0079, 0.6719], ["Y", 0.8749, 0.6003, 0.8632], ["O", 0.0057, 0.3903, 0.9065], ["O", 0.9468, 0.2256, 0.7012], ["Y", 0.4645, 0.6697, 0.6717], ["O", 0.0657, 0.5941, 0.8385], ["N", 0.861, 0.1897, 0.642], ["O", 0.5563, 0.5749, 0.8996], ["O", 0.9196, 0.9324, 0.7007], ["Sc", 0.8107, 0.3526, 0.9287], ["Y", 0.5601, 0.9181, 0.7983], ["Y", 0.8614, 0.227, 0.8031], ["O", 0.5204, 0.6894, 0.792], ["Sc", 0.6129, 0.2956, 0.7754], ["O", 0.3188, 0.6556, 0.965], ["Y", 0.5965, 0.1829, 0.8554], ["Y", 0.2331, 0.8435, 0.8441], ["N", 0.2175, 0.3412, 0.642], ["Y", 0.4518, 0.3821, 0.8745], ["N", 0.0763, 0.8045, 0.8847], ["O", 0.166, 0.835, 0.6377], ["O", 0.3387, 0.7182, 0.6395], ["N", 0.141, 0.8896, 0.8033]]}, "structure_after_r2scan": {"lattice_angstrom": [[9.228, 5.328, 0.0], [-9.228, 5.328, 0.0], [0.0, 0.0, 45.483]], "sites_fractional": [["Si", 0.0028, 0.4941, 0.6054], ["Si", 0.1619, 0.8265, 0.6024], ["Si", 0.9976, 0.0006, 0.6041], ["Si", 0.1799, 0.3339, 0.6055], ["Si", 0.3321, 0.6762, 0.6032], ["Si", 0.3319, 0.154, 0.6051], ["Si", 0.4971, 0.5007, 0.6024], ["Si", 0.6689, 0.8313, 0.606], ["Si", 0.5055, 0.0031, 0.5944], ["Si", 0.6625, 0.345, 0.6061], ["Si", 0.8369, 0.6656, 0.5924], ["Si", 0.8425, 0.1711, 0.6045], ["C", 0.1633, 0.664, 0.5887], ["C", 0.3316, 0.9924, 0.5879], ["C", 0.1684, 0.162, 0.59], ["C", 0.3361, 0.5083, 0.5894], ["C", 0.505, 0.8345, 0.5888], ["C", 0.4939, 0.3309, 0.5896], ["C", 0.6681, 0.6657, 0.5887], ["C", 0.8317, 0.9985, 0.5897], ["C", 0.6708, 0.1751, 0.5908], ["C", 0.8359, 0.4976, 0.5889], ["C", 0.0017, 0.836, 0.5883], ["C", 0.008, 0.3335, 0.5893], ["Si", 0.1658, 0.665, 0.5476], ["Si", 0.3325, 0.9985, 0.5464], ["Si", 0.1667, 0.1666, 0.5484], ["Si", 0.3324, 0.5007, 0.5479], ["Si", 0.5013, 0.8332, 0.5468], ["Si", 0.4978, 0.3322, 0.5481], ["Si", 0.6664, 0.6667, 0.5465], ["Si", 0.8334, 0.0004, 0.5482], ["Si", 0.6678, 0.1689, 0.5475], ["Si", 0.8337, 0.4984, 0.5468], ["Si", 0.0011, 0.8347, 0.5463], ["Si", 0.0028, 0.3334, 0.5483], ["C", 0.1667, 0.5, 0.5334], ["C", 0.3333, 0.8333, 0.5334], ["C", 0.1667, 1.0, 0.5334], ["C", 0.3333, 0.3333, 0.5334], ["C", 0.5, 0.6667, 0.5334], ["C", 0.5, 0.1667, 0.5334], ["C", 0.6667, 0.5, 0.5334], ["C", 0.8333, 0.8333, 0.5334], ["C", 0.6667, 1.0, 0.5334], ["C", 0.8333, 0.3333, 0.5334], ["C", 0.0, 0.6667, 0.5334], ["C", 0.0, 0.1667, 0.5334], ["Si", 0.1667, 0.5, 0.4918], ["Si", 0.3333, 0.8333, 0.4918], ["Si", 0.1667, 1.0, 0.4918], ["Si", 0.3333, 0.3333, 0.4918], ["Si", 0.5, 0.6667, 0.4918], ["Si", 0.5, 0.1667, 0.4918], ["Si", 0.6667, 0.5, 0.4918], ["Si", 0.8333, 0.8333, 0.4918], ["Si", 0.6667, 1.0, 0.4918], ["Si", 0.8333, 0.3333, 0.4918], ["Si", 0.0, 0.6667, 0.4918], ["Si", 0.0, 0.1667, 0.4918], ["C", 0.1667, 0.6667, 0.4779], ["C", 0.3333, 0.0, 0.4779], ["C", 0.1667, 0.1667, 0.4779], ["C", 0.3333, 0.5, 0.4779], ["C", 0.5, 0.8333, 0.4779], ["C", 0.5, 0.3333, 0.4779], ["C", 0.6667, 0.6667, 0.4779], ["C", 0.8333, 0.0, 0.4779], ["C", 0.6667, 0.1667, 0.4779], ["C", 0.8333, 0.5, 0.4779], ["C", 0.0, 0.8333, 0.4779], ["C", 0.0, 0.3333, 0.4779], ["Si", 0.1667, 0.6667, 0.4364], ["Si", 0.3333, 0.0, 0.4364], ["Si", 0.1667, 0.1667, 0.4364], ["Si", 0.3333, 0.5, 0.4364], ["Si", 0.5, 0.8333, 0.4364], ["Si", 0.5, 0.3333, 0.4364], ["Si", 0.6667, 0.6667, 0.4364], ["Si", 0.8333, 0.0, 0.4364], ["Si", 0.6667, 0.1667, 0.4364], ["Si", 0.8333, 0.5, 0.4364], ["Si", 0.0, 0.8333, 0.4364], ["Si", 0.0, 0.3333, 0.4364], ["C", 1.0, 0.5, 0.4227], ["C", 0.1667, 0.8333, 0.4227], ["C", 0.0, 0.0, 0.4227], ["C", 0.1667, 0.3333, 0.4227], ["C", 0.3333, 0.6667, 0.4227], ["C", 0.3333, 0.1667, 0.4227], ["C", 0.5, 0.5, 0.4227], ["C", 0.6667, 0.8333, 0.4227], ["C", 0.5, 1.0, 0.4227], ["C", 0.6667, 0.3333, 0.4227], ["C", 0.8333, 0.6667, 0.4227], ["C", 0.8333, 0.1667, 0.4227], ["Si", 1.0, 0.5, 0.3811], ["Si", 0.1667, 0.8333, 0.3811], ["Si", 0.0, 0.0, 0.3811], ["Si", 0.1667, 0.3333, 0.3811], ["Si", 0.3333, 0.6667, 0.3811], ["Si", 0.3333, 0.1667, 0.3811], ["Si", 0.5, 0.5, 0.3811], ["Si", 0.6667, 0.8333, 0.3811], ["Si", 0.5, 1.0, 0.3811], ["Si", 0.6667, 0.3333, 0.3811], ["Si", 0.8333, 0.6667, 0.3811], ["Si", 0.8333, 0.1667, 0.3811], ["C", 0.1667, 0.6667, 0.3672], ["C", 0.3333, 0.0, 0.3672], ["C", 0.1667, 0.1667, 0.3672], ["C", 0.3333, 0.5, 0.3672], ["C", 0.5, 0.8333, 0.3672], ["C", 0.5, 0.3333, 0.3672], ["C", 0.6667, 0.6667, 0.3672], ["C", 0.8333, 0.0, 0.3672], ["C", 0.6667, 0.1667, 0.3672], ["C", 0.8333, 0.5, 0.3672], ["C", 0.0, 0.8333, 0.3672], ["C", 0.0, 0.3333, 0.3672], ["H", 0.1667, 0.6667, 0.3437], ["H", 0.3333, 0.0, 0.3437], ["H", 0.1667, 0.1667, 0.3437], ["H", 0.3333, 0.5, 0.3437], ["H", 0.5, 0.8333, 0.3437], ["H", 0.5, 0.3333, 0.3437], ["H", 0.6667, 0.6667, 0.3437], ["H", 0.8333, 0.0, 0.3437], ["H", 0.6667, 0.1667, 0.3437], ["H", 0.8333, 0.5, 0.3437], ["H", 0.0, 0.8333, 0.3437], ["H", 0.0, 0.3333, 0.3437], ["Si", 0.9991, 0.5016, 0.9986], ["Si", 0.1691, 0.8376, 0.9989], ["Si", 0.9963, 0.9992, 0.9999], ["Si", 0.1648, 0.3336, 0.0004], ["Si", 0.329, 0.6663, 0.001], ["Si", 0.3307, 0.1685, 0.0007], ["Si", 0.4982, 0.4986, 0.0088], ["Si", 0.6581, 0.8245, 0.9971], ["Si", 0.4969, 0.0016, 0.9993], ["Si", 0.6637, 0.3353, 0.9975], ["Si", 0.8404, 0.6705, 0.9995], ["Si", 0.8284, 0.1664, 0.9977], ["C", 0.1635, 0.667, 0.0137], ["C", 0.3329, 0.0016, 0.0141], ["C", 0.1623, 0.1669, 0.0142], ["C", 0.3313, 0.5, 0.0147], ["C", 0.4973, 0.8333, 0.0131], ["C", 0.4997, 0.3331, 0.015], ["C", 0.6687, 0.6657, 0.0136], ["C", 0.8272, 0.9975, 0.0121], ["C", 0.6648, 0.1685, 0.0126], ["C", 0.8328, 0.5003, 0.0127], ["C", 0.0016, 0.8362, 0.0137], ["C", 0.9973, 0.3335, 0.0125], ["Si", 0.1657, 0.6672, 0.055], ["Si", 0.3329, 0.9996, 0.0551], ["Si", 0.165, 0.166, 0.0553], ["Si", 0.3322, 0.4996, 0.0565], ["Si", 0.4999, 0.8344, 0.0547], ["Si", 0.5005, 0.3326, 0.0564], ["Si", 0.668, 0.6671, 0.056], ["Si", 0.8316, 0.9998, 0.0542], ["Si", 0.6667, 0.1671, 0.0544], ["Si", 0.8337, 0.4997, 0.0546], ["Si", 0.0009, 0.8338, 0.055], ["Si", 0.9987, 0.3327, 0.0546], ["C", 0.1667, 0.5, 0.0691], ["C", 0.3333, 0.8333, 0.0691], ["C", 0.1667, 1.0, 0.0691], ["C", 0.3333, 0.3333, 0.0691], ["C", 0.5, 0.6667, 0.0691], ["C", 0.5, 0.1667, 0.0691], ["C", 0.6667, 0.5, 0.0691], ["C", 0.8333, 0.8333, 0.0691], ["C", 0.6667, 1.0, 0.0691], ["C", 0.8333, 0.3333, 0.0691], ["C", 0.0, 0.6667, 0.0691], ["C", 0.0, 0.1667, 0.0691], ["Si", 0.1667, 0.5, 0.1107], ["Si", 0.3333, 0.8333, 0.1107], ["Si", 0.1667, 1.0, 0.1107], ["Si", 0.3333, 0.3333, 0.1107], ["Si", 0.5, 0.6667, 0.1107], ["Si", 0.5, 0.1667, 0.1107], ["Si", 0.6667, 0.5, 0.1107], ["Si", 0.8333, 0.8333, 0.1107], ["Si", 0.6667, 1.0, 0.1107], ["Si", 0.8333, 0.3333, 0.1107], ["Si", 0.0, 0.6667, 0.1107], ["Si", 0.0, 0.1667, 0.1107], ["C", 0.1667, 0.6667, 0.1246], ["C", 0.3333, 0.0, 0.1246], ["C", 0.1667, 0.1667, 0.1246], ["C", 0.3333, 0.5, 0.1246], ["C", 0.5, 0.8333, 0.1246], ["C", 0.5, 0.3333, 0.1246], ["C", 0.6667, 0.6667, 0.1246], ["C", 0.8333, 0.0, 0.1246], ["C", 0.6667, 0.1667, 0.1246], ["C", 0.8333, 0.5, 0.1246], ["C", 0.0, 0.8333, 0.1246], ["C", 0.0, 0.3333, 0.1246], ["Si", 0.1667, 0.6667, 0.1661], ["Si", 0.3333, 0.0, 0.1661], ["Si", 0.1667, 0.1667, 0.1661], ["Si", 0.3333, 0.5, 0.1661], ["Si", 0.5, 0.8333, 0.1661], ["Si", 0.5, 0.3333, 0.1661], ["Si", 0.6667, 0.6667, 0.1661], ["Si", 0.8333, 0.0, 0.1661], ["Si", 0.6667, 0.1667, 0.1661], ["Si", 0.8333, 0.5, 0.1661], ["Si", 0.0, 0.8333, 0.1661], ["Si", 0.0, 0.3333, 0.1661], ["C", 1.0, 0.5, 0.1798], ["C", 0.1667, 0.8333, 0.1798], ["C", 0.0, 0.0, 0.1798], ["C", 0.1667, 0.3333, 0.1798], ["C", 0.3333, 0.6667, 0.1798], ["C", 0.3333, 0.1667, 0.1798], ["C", 0.5, 0.5, 0.1798], ["C", 0.6667, 0.8333, 0.1798], ["C", 0.5, 1.0, 0.1798], ["C", 0.6667, 0.3333, 0.1798], ["C", 0.8333, 0.6667, 0.1798], ["C", 0.8333, 0.1667, 0.1798], ["Si", 1.0, 0.5, 0.2214], ["Si", 0.1667, 0.8333, 0.2214], ["Si", 0.0, 0.0, 0.2214], ["Si", 0.1667, 0.3333, 0.2214], ["Si", 0.3333, 0.6667, 0.2214], ["Si", 0.3333, 0.1667, 0.2214], ["Si", 0.5, 0.5, 0.2214], ["Si", 0.6667, 0.8333, 0.2214], ["Si", 0.5, 1.0, 0.2214], ["Si", 0.6667, 0.3333, 0.2214], ["Si", 0.8333, 0.6667, 0.2214], ["Si", 0.8333, 0.1667, 0.2214], ["C", 0.1667, 0.6667, 0.2353], ["C", 0.3333, 0.0, 0.2353], ["C", 0.1667, 0.1667, 0.2353], ["C", 0.3333, 0.5, 0.2353], ["C", 0.5, 0.8333, 0.2353], ["C", 0.5, 0.3333, 0.2353], ["C", 0.6667, 0.6667, 0.2353], ["C", 0.8333, 0.0, 0.2353], ["C", 0.6667, 0.1667, 0.2353], ["C", 0.8333, 0.5, 0.2353], ["C", 0.0, 0.8333, 0.2353], ["C", 0.0, 0.3333, 0.2353], ["H", 0.1667, 0.6667, 0.2588], ["H", 0.3333, 0.0, 0.2588], ["H", 0.1667, 0.1667, 0.2588], ["H", 0.3333, 0.5, 0.2588], ["H", 0.5, 0.8333, 0.2588], ["H", 0.5, 0.3333, 0.2588], ["H", 0.6667, 0.6667, 0.2588], ["H", 0.8333, 0.0, 0.2588], ["H", 0.6667, 0.1667, 0.2588], ["H", 0.8333, 0.5, 0.2588], ["H", 0.0, 0.8333, 0.2588], ["H", 0.0, 0.3333, 0.2588], ["O", 0.984, 0.9796, 0.6397], ["O", 0.9869, 0.0604, 0.9006], ["N", 0.2825, 0.6502, 0.9054], ["Y", 0.7402, 0.6274, 0.6583], ["O", 0.8183, 0.3478, 0.7824], ["O", 0.0641, 0.2374, 0.8193], ["Sc", 0.3854, 0.9469, 0.6575], ["O", 0.3172, 0.042, 0.8503], ["O", 0.9275, 0.6613, 0.6843], ["Y", 0.1698, 0.1746, 0.9387], ["Y", 0.594, 0.471, 0.8057], ["Y", 0.2514, 0.6043, 0.736], ["O", 0.6103, 0.5435, 0.6969], ["O", 0.0016, 0.5037, 0.9616], ["Y", 0.1838, 0.0804, 0.8114], ["O", 0.8133, 0.1801, 0.8527], ["O", 0.772, 0.3555, 0.7161], ["O", 0.5082, 0.52, 0.6381], ["O", 0.106, 0.454, 0.7729], ["Y", 0.409, 0.3148, 0.6646], ["O", 0.5887, 0.0429, 0.6772], ["O", 0.3285, 0.4448, 0.7464], ["N", 0.6513, 0.34, 0.96], ["O", 0.3153, 0.1622, 0.9061], ["N", 0.1091, 0.0439, 0.7633], ["Y", 0.0706, 0.3615, 0.8627], ["Y", 0.2652, 0.4271, 0.8001], ["O", 0.8107, 0.5114, 0.9127], ["Y", 0.8149, 0.9782, 0.8623], ["O", 0.7608, 0.9254, 0.8129], ["N", 0.2731, 0.8715, 0.6941], ["N", 0.4928, 0.738, 0.7148], ["O", 0.6004, 0.4091, 0.7595], ["O", 0.2681, 0.183, 0.6994], ["Y", 0.9162, 0.3057, 0.7384], ["N", 0.8187, 0.6147, 0.8199], ["Y", 0.5566, 0.6083, 0.7421], ["Y", 0.8074, 0.9799, 0.935], ["Sc", 0.1092, 0.6615, 0.6706], ["Y", 0.1961, 0.8772, 0.7557], ["N", 0.6412, 0.792, 0.9605], ["N", 0.3081, 0.4351, 0.8525], ["N", 0.0013, 0.4882, 0.6424], ["O", 0.4913, 0.0018, 0.9628], ["O", 0.5927, 0.0948, 0.8072], ["N", 0.6433, 0.8743, 0.8968], ["Y", 0.0247, 0.6929, 0.9315], ["Y", 0.8926, 0.9689, 0.7426], ["O", 0.6216, 0.1897, 0.9053], ["O", 0.6095, 0.3495, 0.8483], ["Y", 0.4466, 0.6606, 0.8746], ["O", 0.823, 0.1683, 0.9612], ["O", 0.4234, 0.0873, 0.7488], ["O", 0.3619, 0.2865, 0.7973], ["Y", 0.8228, 0.5733, 0.7269], ["Y", 0.4646, 0.8138, 0.9352], ["Sc", 0.0646, 0.3479, 0.664], ["Y", 0.1236, 0.977, 0.6764], ["O", 0.0378, 0.6381, 0.7452], ["O", 0.7996, 0.7434, 0.758], ["O", 0.1842, 0.5345, 0.6906], ["Y", 0.1256, 0.9847, 0.8799], ["N", 0.657, 0.8024, 0.6428], ["Y", 0.5111, 0.9531, 0.7229], ["Y", 0.7555, 0.2823, 0.6697], ["Y", 0.3262, 0.2347, 0.7451], ["O", 0.8517, 0.6793, 0.9635], ["O", 0.425, 0.8049, 0.8395], ["N", 0.6632, 0.3835, 0.6423], ["N", 0.3402, 0.1147, 0.6413], ["O", 0.1741, 0.3475, 0.9642], ["Y", 0.9916, 0.5663, 0.794], ["O", 0.364, 0.8069, 0.7626], ["N", 0.7388, 0.0792, 0.7536], ["O", 0.1733, 0.8385, 0.9634], ["Sc", 0.4724, 0.1576, 0.9386], ["N", 0.3394, 0.187, 0.9647], ["Y", 0.6535, 0.5434, 0.9385], ["Sc", 0.8972, 0.81, 0.8048], ["O", 0.9955, 0.9532, 0.8412], ["O", 0.995, 0.0032, 0.9637], ["Sc", 0.1649, 0.4963, 0.9359], ["Y", 0.8009, 0.9976, 0.6696], ["Y", 0.8595, 0.551, 0.8639], ["O", 0.9951, 0.3624, 0.9091], ["O", 0.9383, 0.2157, 0.6979], ["Y", 0.4393, 0.6456, 0.67], ["O", 0.0422, 0.5338, 0.8412], ["N", 0.8569, 0.1826, 0.6409], ["O", 0.5282, 0.5203, 0.9002], ["O", 0.9147, 0.9194, 0.6987], ["Sc", 0.8012, 0.3227, 0.9302], ["Y", 0.5323, 0.8495, 0.7974], ["Y", 0.842, 0.166, 0.804], ["O", 0.5056, 0.6201, 0.7928], ["Sc", 0.6145, 0.2118, 0.7696], ["O", 0.3153, 0.6467, 0.9657], ["Y", 0.5757, 0.1294, 0.8556], ["Y", 0.2125, 0.786, 0.8455], ["N", 0.2209, 0.3391, 0.642], ["Y", 0.4245, 0.3339, 0.8729], ["N", 0.0516, 0.7587, 0.8843], ["O", 0.1526, 0.8242, 0.6382], ["O", 0.3386, 0.7234, 0.6385], ["N", 0.1177, 0.8205, 0.8025]]}, "definitions": "The barrier for holes is the channel's valence edge less the insulator's, and that for electrons is the insulator's conduction edge less the channel's. By our own rule, the glass's valence edge passes over one filled level for every 20 anions, which in oxides usually puts it 0.2 to 0.7 eV under the highest, and with nitrogen can put it further. Its conduction edge passes over up to as many empty levels that are spread over fewer than ten atoms.", "run_times": ["r²SCAN and HSE06 on the channel's crystal (8 atoms): 8 s on 16 vCPUs (Intel Xeon).", "melt, quench and vibrations of the glass with PET-MAD, 6 runs (104 atoms): 663 to 1,874 s each on 4 vCPUs (AMD EPYC, Intel Xeon).", "r²SCAN relaxation of the glass in the DFT code, 6 runs (104 atoms): 215 to 1,528 s each on 16 vCPUs (Intel Xeon).", "levels of the glass in the DFT code, once with HSE06 and twice with dielectric-dependent PBE0, 6 runs (104 atoms): 352 to 509 s each on 16 vCPUs (Intel Xeon).", "melt and quench of the insulator on the channel with PET-MAD, 10 runs (273 atoms): 1,063 to 1,274 s each on 16 vCPUs (AMD EPYC, Intel Xeon).", "r²SCAN relaxation of the stack in the DFT code, 10 runs (369 atoms): 383 to 581 s each on 16 vCPUs (Intel Xeon)."]}